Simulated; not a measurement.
{"formula": "Ca2Pd4GeSi", "space_group": "P-3m1", "property": "relaxed structure and formation energy", "method": {"name": "r²SCAN", "program": "dft", "known_error": "On alloys and other crystals with few anions or none in our tests, it missed measured formation enthalpies by 0.05 eV per atom and volumes by 1.5% on average. Its competing phases and elements may have used any of our builds. Put on one zero, their energies agreed within 0.13 meV per atom in nine of ten, but about one magnetic run in fifty ended in another state."}, "notes": ["A learned potential took the relaxation's first steps, and DFT finished it. No distortion of lower symmetry was looked for, except any that an order of spins or orbitals brings, so the crystal may be unstable against one.", "The hull is built from a list of measured and predicted phases of these elements, in the same method. Most of those were relaxed by a learned potential and then loosely by DFT, which in a few left the potential's cell as it was.", "In our tests the cohesive energies of 22 transition metals missed by 0.4 eV per atom on average, and a compound carries its elements' errors in proportion.", "The states at the Fermi level are averaged over about 0.1 eV.", "A label such as Pd1 counts that element's sites, in the structure's order.", "Our list of phases has no other structure of this formula, so none was compared."], "structure": {"cell": {"a": 4.28, "c": 9.728}, "sites": [["Ca", "2d", "1/3", "2/3", 0.2509], ["Pd", "2d", "1/3", "2/3", 0.5573], ["Pd", "2d", "1/3", "2/3", 0.9391], ["Ge", "1a", 0, 0, 0], ["Si", "1b", 0, 0, 0.5]], "relaxed_in": "r²SCAN", "before_relaxation": {"source": "a calculated one from the Open Quantum Materials Database", "space_group": "P-3m1", "cell": {"a": 4.313, "c": 9.77}, "sites": [["Ca", "2d", "1/3", "2/3", 0.2515], ["Pd", "2d", "1/3", "2/3", 0.5613], ["Pd", "2d", "1/3", "2/3", 0.9345], ["Ge", "1a", 0, 0, 0], ["Si", "1b", 0, 0, 0.5]]}}, "values": {"formation_energy_eV_per_atom": -0.725, "energy_above_hull_meV_per_atom": 94, "cohesive_energy_eV_per_atom": 4.36, "band_gap_eV": 0.0, "states_at_fermi_level_per_eV_per_atom": 0.5, "unenhanced_sommerfeld_coefficient_mJ_per_K2_per_mol_of_atoms": 1.17, "density_g_per_cm3": 6.53, "volume_Å3_per_atom": 19.29, "magnetic_order": "none", "dimensions_of_bonding": 3, "is_polar": false, "nearest_neighbours_Å": {"Pd–Si": 2.53, "Pd–Ge": 2.54, "Ca–Pd": 2.98}, "neighbours": {"Ca": "8 Pd at 2.98 to 3.10 Å, 3 Si at 3.46 Å and 3 Ge at 3.47 Å", "Pd1": "3 Si at 2.53 Å, 3 Pd at 2.71 Å and 4 Ca (1 at 2.98 and 3 at 3.10 Å)", "Pd2": "3 Ge at 2.54 Å, 3 Pd at 2.74 Å and 4 Ca (1 at 3.03 and 3 at 3.09 Å)", "Ge": "6 Pd at 2.54 Å and 6 Ca at 3.47 Å [distorted icosahedron]", "Si": "6 Pd at 2.53 Å and 6 Ca at 3.46 Å [distorted icosahedron]"}, "lowest_mixture_of_other_formulas": [{"formula": "CaPd2Ge", "space_group": "Pnma", "share_of_atoms": 0.5, "formation_energy_eV_per_atom": -0.793, "structure_is_from": "Alexandria"}, {"formula": "CaPd2Si", "space_group": "Pnma", "share_of_atoms": 0.5, "formation_energy_eV_per_atom": -0.846, "structure_is_from": "OQMD"}], "energy_above_that_mixture_meV_per_atom": 94}, "notes_on_the_results": {"notes": ["The formation energy is relative to fcc Ca, fcc Pd (ferromagnetic in r²SCAN, unlike the real metal; the moments lower that metal by about 10 meV per Pd atom), diamond Ge and diamond Si.", "No lower state came from starting with parallel spins."]}, "run_times": {"relaxation_and_ground_state": ["The learned potential PET-MAD, first guess at the structure, which DFT may not use (8 atoms): 12 s on 4 vCPUs (AMD EPYC).", "r²SCAN single point, 5 runs (8 atoms): from 8 s (243 k-points, light settings) to 15 s (576 k-points) on 4 vCPUs (Intel Xeon), summing to 55 s.", "r²SCAN relaxation (8 atoms, 243 k-points, 4 steps): 13 s on 4 vCPUs (Intel Xeon).", "r²SCAN relaxation (8 atoms, 576 k-points, 4 steps): 6 s on 16 vCPUs (AMD EPYC).", "r²SCAN single point with band energies (8 atoms, 324 k-points, bands at 191 k-points): 5 s on 16 vCPUs (AMD EPYC).", "Together these used 8.3 vCPU-minutes."]}}